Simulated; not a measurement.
{"series": "Guests making the same hops into vacancies of amorphous Ni₅₀Ta₅₀, in which only the guest changes", "guest": "Si", "host": "amorphous Ni₅₀Ta₅₀", "what": "One Si atom on a site of Ni or Ta, hopping into a vacancy of that site's element beside it. A real glass needn't diffuse by vacancies, which can close up, above all when it's warm.", "method": "Plane-wave PAW DFT in our DFT code, in neutral cells at the host's own lattice, with a Gaussian smearing of 0.1 eV and no vibrational terms. r²SCAN relaxed the atoms to about 0.025 eV/Å, and ran climbing-image elastic bands to 0.06, at the one k-point (¼, ¼, ¼) and without the program's default test that a top has only one unstable direction. Its energies are single points with a search for lower electronic states, on a shifted 2×2×2 mesh, with a smooth cutoff centred on 510 eV, and are extrapolated to no smearing. PBEsol and RPBE have the same structures, scaled to the host's volume in that functional, with no relaxation or search of their own, so a very low barrier can come out negative. They start from r²SCAN's state, or for a foreign guest from V to Ni afresh, with a moment on it.", "search": "The learned potential PET-MAD-S 1.6 tried 96 random vacancies, each with up to three of its nearest like atoms. 76 stayed open at both ends of a hop with a barrier, and each took its easiest such hop. r²SCAN ran 12 of them for the host's own atom, and these are among those that it confirmed. So they aren't a fair sample of all its sites, and probably favour that atom over a guest. A guest starts from that atom's band. The potential also relaxed three bowed paths for it, and r²SCAN ran the lowest that went another way, if that was about as low. Other neighbours' hops, and the vacancy's way back round the guest, weren't tried.", "definitions": "The substitution energy is that of exchanging a host atom for the guest, with both elements as reservoirs. It and the binding count from any lower state to which the host relaxed once its atom was put back (host_settled_by_eV). A vacancy's formation energy is against its own element too. The binding is positive where the guest makes the vacancy cheaper to form. The barrier is the path's top over its start. The activation over the host's own atom is the guest's barrier, less that atom's on the same hop and less the binding. An element's reference is its crystal, relaxed in each functional: diamond-type Si; face-centred cubic Ni (μB an atom: 0.7 in r²SCAN, 0.6 in PBEsol, 0.7 in RPBE); body-centred cubic Ta. A rate is (kT/h) exp(−barrier/kT), with that prefactor assumed, for a guest that is already at the start. It ignores the hop back, and so is no rate of diffusion. Neighbours lie within 0.45 Å of the sum of the two covalent radii. Charges and volumes are Bader's, and are null where the program warned of unstable basins at or beside the guest, and for Be, whose charges proved erratic. Moments are Hirshfeld's, and in a host that is otherwise no magnet a small one on the cell alone may be an artefact. atoms_near lists those within 3.6 Å of the guest, by their x, y and z from it in Å. band is at the one k-point, and gives each image's distance of the guest from its start in Å, and its energy in eV. Of the other bands, an unfinished one was usually stopped as too high, so its top is no saddle, and one to no well ends under 0.05 eV below its top. band's_warnings are the program's own codes. estimated_change_at_a_relaxed_volume_eV comes from the pressures and the bulk modulus, and isn't included in any value.", "lab_check": "This missed its check. In 14 cases in glasses of metals alone, changes between guests in the main method's mean activation over the host's own atom were set against those in measured activation energies of diffusion (Hahn et al., 1987; Dörner and Mehrer, 1991; Sharma et al., 1994; Faupel et al., 2003). They were off by a mean of 0.28 eV, or 99% of their measured size, and 3 of the 6 over 0.3 eV had the right sign. No barrier, binding, substitution energy or vacancy's energy was checked by itself.", "known_errors": "Sites differ, and one guest's barriers in one host scatter by a median 60% of their mean. A missed path leaves a barrier too high. Twice as many bowed paths from another seed moved 48 barriers by a mean of 0.000 eV (0.0% of their mean size). Going from the one k-point to the mesh moved 1309 barriers of voids and vacancies by a mean of 0.05 eV (5% of their mean size), and a 3×3×3 mesh then moved 16 voids' barriers by a mean of 0.02 eV (1% of their mean size). VASP's r²SCAN, on the same structures, differed from 23 barriers by a mean of 0.005 eV (0.5% of their mean size). The test of a top's order left 13 voids' barriers unchanged, 12 of them in metallic glasses. Three more, in trial cells of nitrides, gave no comparison, as the repeat found a lower start. No larger cell was tried.", "the_host": {"cells": "3 periodic cells with no surface, chosen from four or five for a low energy and no strong Bragg peak, though so small a cell can be partly ordered or demixed. Learned potentials quenched them from the melt (NEP89, under 1 GPa, at about 2 and 8 K/ps). The learned PET-MAD-S 1.6 annealed each briefly and kept whichever of 450 or more local disturbances, swaps of unlike atoms among them, lowered it, and r²SCAN relaxed it to about zero stress. Such a glass can still settle further, and a deposited film can be more porous, less pure or crystalline.", "atoms_in_a_cell": {"Ni": 50, "Ta": 50}, "in_r²SCAN_without_spin": {"density_g_cm3": 13.91, "one_cell's_rough_bulk_modulus_GPa": 230, "states_at_the_Fermi_level_per_eV_and_atom": 0.83, "mean_Bader_charges_e": {"Ni": -0.81, "Ta": 0.81}}}, "over_the_hops": {"on_Ni_sites": {"substitution_energy_eV": {"count": 2, "mean": {"r²SCAN": -0.87, "PBEsol": -0.87, "RPBE": -0.71}, "r²SCAN's_range": [-0.92, -0.81], "r²SCAN's_standard_error": 0.05, "methods'_agreement_beyond_0.05_eV": {"on_each_member's_sign": {"agree": 2, "disagree": 0}, "on_each_pair's_order": {"agree": 1, "disagree": 0}}}, "binding_to_the_vacancy_eV": {"count": 2, "mean": {"r²SCAN": -0.07, "PBEsol": -0.03, "RPBE": -0.04}, "r²SCAN's_range": [-0.26, 0.12], "r²SCAN's_standard_error": 0.19, "methods'_agreement_beyond_0.05_eV": {"on_each_member's_sign": {"agree": 2, "disagree": 0}, "on_each_pair's_order": {"agree": 1, "disagree": 0}}}, "barrier_eV": {"count": 2, "mean": {"r²SCAN": 1.46, "PBEsol": 1.46, "RPBE": 1.29}, "r²SCAN's_range": [0.53, 2.39], "r²SCAN's_standard_error": 0.93, "methods'_agreement_beyond_0.05_eV": {"on_each_member's_sign": {"agree": 2, "disagree": 0}, "on_each_pair's_order": {"agree": 1, "disagree": 0}}}, "activation_over_the_host's_own_atom_eV": {"count": 2, "mean": {"r²SCAN": 0.01, "PBEsol": 0.0, "RPBE": -0.03}, "r²SCAN's_range": [-0.14, 0.15], "r²SCAN's_standard_error": 0.14, "methods'_agreement_beyond_0.05_eV": {"on_each_member's_sign": {"agree": 2, "disagree": 0}, "on_each_pair's_order": {"agree": 1, "disagree": 0}}}}, "on_Ta_sites": {"substitution_energy_eV": {"count": 2, "mean": {"r²SCAN": -1.04, "PBEsol": -1.19, "RPBE": -0.94}, "r²SCAN's_range": [-1.05, -1.02], "r²SCAN's_standard_error": 0.02, "methods'_agreement_beyond_0.05_eV": {"on_each_member's_sign": {"agree": 2, "disagree": 0}, "on_each_pair's_order": {"agree": 0, "disagree": 0, "too_close_to_tell": 1}}}, "binding_to_the_vacancy_eV": {"count": 2, "mean": {"r²SCAN": -0.13, "PBEsol": -0.16, "RPBE": -0.09}, "r²SCAN's_range": [-0.28, 0.02], "r²SCAN's_standard_error": 0.15, "methods'_agreement_beyond_0.05_eV": {"on_each_member's_sign": {"agree": 1, "disagree": 0, "too_close_to_tell": 1}, "on_each_pair's_order": {"agree": 1, "disagree": 0}}}, "barrier_eV": {"count": 2, "mean": {"r²SCAN": 0.64, "PBEsol": 0.5, "RPBE": 0.54}, "r²SCAN's_range": [0.55, 0.74], "r²SCAN's_standard_error": 0.09, "methods'_agreement_beyond_0.05_eV": {"on_each_member's_sign": {"agree": 2, "disagree": 0}, "on_each_pair's_order": {"agree": 1, "disagree": 0}}}, "activation_over_the_host's_own_atom_eV": {"count": 2, "mean": {"r²SCAN": 0.57, "PBEsol": 0.52, "RPBE": 0.42}, "r²SCAN's_range": [0.28, 0.87], "r²SCAN's_standard_error": 0.29, "methods'_agreement_beyond_0.05_eV": {"on_each_member's_sign": {"agree": 2, "disagree": 0}, "on_each_pair's_order": {"agree": 1, "disagree": 0}}}}}, "hops": [{"hop": 1, "cell": 1, "between_sites_of": "Ni", "barrier_eV": {"r²SCAN": 0.53, "PBEsol": 0.48, "RPBE": 0.48}, "end_over_start_eV": {"r²SCAN": 0.2, "PBEsol": 0.18, "RPBE": 0.18}, "substitution_energy_eV": {"r²SCAN": -0.92, "PBEsol": -0.92, "RPBE": -0.78}, "binding_to_the_vacancy_eV": {"r²SCAN": -0.26, "PBEsol": -0.21, "RPBE": -0.19}, "activation_over_the_host's_own_atom_eV": {"r²SCAN": -0.14, "PBEsol": -0.17, "RPBE": -0.15}, "barrier_of_the_host's_own_atom_eV": {"r²SCAN": 0.93, "PBEsol": 0.86, "RPBE": 0.83}, "vacancy's_formation_energy_with_no_guest_eV": {"r²SCAN": 1.58, "PBEsol": 1.68, "RPBE": 1.55}, "log10_of_the_hop's_rate_per_s": {"100 °C": {"r²SCAN": 5.7, "PBEsol": 6.5, "RPBE": 6.4, "spread": 0.8}, "400 °C": {"r²SCAN": 9.2, "PBEsol": 9.6, "RPBE": 9.5, "spread": 0.4}}, "in_r²SCAN": {"with_no_vacancy": {"distance_from_the_site_Å": 0.1, "neighbours": {"Ni": {"count": 2, "shortest_Å": 2.24, "mean_Å": 2.32}, "Ta": {"count": 8, "shortest_Å": 2.63, "mean_Å": 2.72}}, "charge_e": -0.88, "volume_Å³": 15.4, "moment_μB": 0.0}, "at_the_start": {"neighbours": {"Ni": {"count": 1, "shortest_Å": 2.49, "mean_Å": 2.49}, "Ta": {"count": 8, "shortest_Å": 2.56, "mean_Å": 2.7}}, "charge_e": -1.09, "volume_Å³": 17.7, "moment_μB": 0.0, "atoms_near": "Ni -0.48 1.25 2.10; Ta 0.02 0.73 -2.45; Ta -2.15 -0.63 1.29; Ta -0.06 -2.56 0.56; Ta 0.94 2.49 0.15; Ta 2.44 0.62 -0.92; Ta -2.00 1.79 -0.20; Ta 1.87 0.00 1.99; Ta 1.38 -1.89 -2.02; Ni 3.03 -1.75 0.23"}, "at_the_top": {"neighbours": {"Ta": {"count": 8, "shortest_Å": 2.44, "mean_Å": 2.81}}, "charge_e": -0.96, "volume_Å³": 18.4, "moment_μB": 0.0, "atoms_near": "Ta 0.59 1.29 -1.98; Ta 0.56 -2.10 1.30; Ta -1.57 -0.06 1.99; Ta -1.39 2.29 0.40; Ta 1.92 -1.34 -1.41; Ta -2.76 0.00 -1.51; Ta 2.93 1.14 -0.31; Ta -2.17 -2.41 -0.06; Ni 0.07 1.79 2.77; Ni 0.34 -3.14 -1.00; Ta 1.45 2.96 0.77; Ta -1.01 -1.90 -2.72; Ta 2.35 0.52 2.59"}, "moving_most_across_the_top": "the guest", "at_the_end": {"neighbours": {"Ni": {"count": 1, "shortest_Å": 2.73, "mean_Å": 2.73}, "Ta": {"count": 8, "shortest_Å": 2.5, "mean_Å": 2.69}}, "charge_e": -1.14, "volume_Å³": 17.9, "moment_μB": 0.0}, "jump_Å": 1.82, "neighbours_left_behind": 4, "other_atoms_that_moved_over_1_Å": [], "band": [[0.0, 0.0], [0.3, 0.11], [0.6, 0.38], [1.0, 0.55], [1.3, 0.43], [1.6, 0.26], [1.8, 0.21]], "moved_with_spin": false, "rise_in_the_cell's_pressure_from_start_to_top_GPa": -0.12, "estimated_change_at_a_relaxed_volume_eV": {"barrier": 0.0}}}, {"hop": 2, "cell": 1, "between_sites_of": "Ni", "barrier_eV": {"r²SCAN": 2.39, "PBEsol": 2.44, "RPBE": 2.09}, "end_over_start_eV": {"r²SCAN": 1.83, "PBEsol": 1.95, "RPBE": 1.61}, "substitution_energy_eV": {"r²SCAN": -0.81, "PBEsol": -0.81, "RPBE": -0.65}, "binding_to_the_vacancy_eV": {"r²SCAN": 0.12, "PBEsol": 0.15, "RPBE": 0.12}, "activation_over_the_host's_own_atom_eV": {"r²SCAN": 0.15, "PBEsol": 0.17, "RPBE": 0.1}, "barrier_of_the_host's_own_atom_eV": {"r²SCAN": 2.12, "PBEsol": 2.13, "RPBE": 1.87}, "vacancy's_formation_energy_with_no_guest_eV": {"r²SCAN": 0.81, "PBEsol": 0.81, "RPBE": 0.8}, "log10_of_the_hop's_rate_per_s": {"100 °C": {"r²SCAN": -19.4, "PBEsol": -20.1, "RPBE": -15.3, "spread": 4.8}, "400 °C": {"r²SCAN": -4.8, "PBEsol": -5.1, "RPBE": -2.5, "spread": 2.6}}, "in_r²SCAN": {"with_no_vacancy": {"distance_from_the_site_Å": 0.2, "neighbours": {"Ni": {"count": 6, "shortest_Å": 2.3, "mean_Å": 2.41}, "Ta": {"count": 6, "shortest_Å": 2.67, "mean_Å": 2.85}}, "charge_e": -0.24, "volume_Å³": 13.1, "moment_μB": 0.0}, "at_the_start": {"neighbours": {"Ni": {"count": 5, "shortest_Å": 2.31, "mean_Å": 2.38}, "Ta": {"count": 6, "shortest_Å": 2.61, "mean_Å": 2.84}}, "charge_e": -0.43, "volume_Å³": 14.3, "moment_μB": 0.0, "atoms_near": "Ni 0.95 -1.63 -1.33; Ni -1.61 1.58 -0.61; Ni -2.22 -0.53 0.54; Ni 2.37 0.26 -0.39; Ni -1.45 -0.30 -2.00; Ta -0.88 1.21 2.14; Ta 1.40 -1.81 1.33; Ta 0.98 0.87 -2.34; Ta 0.70 2.90 -0.03; Ta 1.92 1.22 1.94; Ta -1.26 -2.72 -0.82; Ta -1.34 -2.30 2.17"}, "at_the_top": {"neighbours": {"Ni": {"count": 1, "shortest_Å": 2.3, "mean_Å": 2.3}, "Ta": {"count": 6, "shortest_Å": 2.42, "mean_Å": 2.64}}, "charge_e": -0.79, "volume_Å³": 16.6, "moment_μB": 0.0, "atoms_near": "Ni -1.97 -0.04 -1.18; Ta -0.94 2.23 0.05; Ta 1.76 -1.65 -0.39; Ta -1.15 -2.17 0.51; Ta 1.97 1.65 -0.07; Ta -0.21 -0.24 2.82; Ta -2.68 -0.14 1.47; Ni 0.98 -2.40 1.93; Ni 1.07 -1.09 -2.94; Ta 2.57 -0.15 2.13; Ni -1.53 2.02 -2.44; Ta -1.08 -2.27 -2.57"}, "moving_most_across_the_top": "the guest", "at_the_end": {"neighbours": {"Ni": {"count": 1, "shortest_Å": 2.65, "mean_Å": 2.65}, "Ta": {"count": 8, "shortest_Å": 2.49, "mean_Å": 2.64}}, "charge_e": -1.19, "volume_Å³": 16.6, "moment_μB": 0.0}, "jump_Å": 2.55, "neighbours_left_behind": 7, "other_atoms_that_moved_over_1_Å": [], "band": [[0.0, 0.0], [0.1, 0.05], [0.3, 0.24], [0.7, 0.94], [1.2, 2.05], [1.8, 2.5], [2.2, 2.3], [2.5, 1.94], [2.5, 1.89]], "moved_with_spin": false, "rise_in_the_cell's_pressure_from_start_to_top_GPa": 1.23, "estimated_change_at_a_relaxed_volume_eV": {"barrier": 0.04}}}, {"hop": 3, "cell": 2, "between_sites_of": "Ta", "barrier_eV": {"r²SCAN": 0.55, "PBEsol": 0.42, "RPBE": 0.46}, "end_over_start_eV": {"r²SCAN": 0.09, "PBEsol": 0.03, "RPBE": 0.11}, "substitution_energy_eV": {"r²SCAN": -1.02, "PBEsol": -1.16, "RPBE": -0.89}, "binding_to_the_vacancy_eV": {"r²SCAN": 0.02, "PBEsol": -0.04, "RPBE": 0.04}, "activation_over_the_host's_own_atom_eV": {"r²SCAN": 0.28, "PBEsol": 0.29, "RPBE": 0.17}, "barrier_of_the_host's_own_atom_eV": {"r²SCAN": 0.25, "PBEsol": 0.17, "RPBE": 0.26}, "vacancy's_formation_energy_with_no_guest_eV": {"r²SCAN": 1.51, "PBEsol": 1.63, "RPBE": 1.46}, "log10_of_the_hop's_rate_per_s": {"100 °C": {"r²SCAN": 5.5, "PBEsol": 7.2, "RPBE": 6.6, "spread": 1.7}, "400 °C": {"r²SCAN": 9.1, "PBEsol": 10.0, "RPBE": 9.7, "spread": 0.9}}, "in_r²SCAN": {"with_no_vacancy": {"distance_from_the_site_Å": 0.2, "neighbours": {"Ni": {"count": 2, "shortest_Å": 2.28, "mean_Å": 2.4}, "Ta": {"count": 8, "shortest_Å": 2.56, "mean_Å": 2.86}}, "charge_e": -0.59, "volume_Å³": 15.8, "moment_μB": 0.0}, "at_the_start": {"neighbours": {"Ni": {"count": 3, "shortest_Å": 2.35, "mean_Å": 2.42}, "Ta": {"count": 6, "shortest_Å": 2.62, "mean_Å": 2.76}}, "charge_e": -0.66, "volume_Å³": 16.9, "moment_μB": 0.0, "atoms_near": "Ni -1.94 0.86 -1.00; Ni -1.58 -1.76 -0.04; Ni 1.75 1.85 -0.20; Ta 2.56 -0.51 -0.24; Ta 0.81 -2.14 1.47; Ta -0.54 2.69 0.02; Ta -1.74 -0.23 2.17; Ta 0.64 -1.99 -1.90; Ta 0.95 0.54 2.60; Ta -2.22 -1.27 -2.47; Ni -2.82 1.87 1.21"}, "at_the_top": {"neighbours": {"Ni": {"count": 3, "shortest_Å": 2.29, "mean_Å": 2.5}, "Ta": {"count": 4, "shortest_Å": 2.6, "mean_Å": 2.75}}, "charge_e": -0.23, "volume_Å³": 16.9, "moment_μB": 0.0, "atoms_near": "Ni -2.13 0.85 -0.06; Ni 1.67 1.56 0.76; Ta 0.69 -2.33 -0.92; Ta 2.51 -0.77 0.77; Ta -0.57 2.49 1.02; Ni -1.51 -2.10 1.05; Ta -2.09 -1.51 -1.37; Ni 1.74 -0.28 -2.40; Ni -1.25 2.66 -1.43; Ni -1.92 0.59 -2.57; Ni -0.26 -1.04 -3.30; Ni 3.18 0.93 -1.18; Ta 0.78 -2.37 2.49; Ta 1.50 3.01 -1.27"}, "moving_most_across_the_top": "the guest", "at_the_end": {"neighbours": {"Ni": {"count": 5, "shortest_Å": 2.37, "mean_Å": 2.51}, "Ta": {"count": 6, "shortest_Å": 2.78, "mean_Å": 2.91}}, "charge_e": -0.2, "volume_Å³": 15.5, "moment_μB": 0.0}, "jump_Å": 1.99, "neighbours_left_behind": 4, "other_atoms_that_moved_over_1_Å": [], "band": [[0.0, 0.0], [0.1, 0.06], [0.6, 0.35], [1.1, 0.52], [1.4, 0.41], [1.8, 0.13], [2.0, 0.06]], "moved_with_spin": false, "rise_in_the_cell's_pressure_from_start_to_top_GPa": -0.06, "estimated_change_at_a_relaxed_volume_eV": {"barrier": -0.01}}}, {"hop": 4, "cell": 3, "between_sites_of": "Ta", "barrier_eV": {"r²SCAN": 0.74, "PBEsol": 0.58, "RPBE": 0.61}, "end_over_start_eV": {"r²SCAN": -0.46, "PBEsol": -0.59, "RPBE": -0.43}, "substitution_energy_eV": {"r²SCAN": -1.05, "PBEsol": -1.22, "RPBE": -0.99}, "binding_to_the_vacancy_eV": {"r²SCAN": -0.28, "PBEsol": -0.28, "RPBE": -0.22}, "activation_over_the_host's_own_atom_eV": {"r²SCAN": 0.87, "PBEsol": 0.75, "RPBE": 0.67}, "barrier_of_the_host's_own_atom_eV": {"r²SCAN": 0.15, "PBEsol": 0.1, "RPBE": 0.17}, "vacancy's_formation_energy_with_no_guest_eV": {"r²SCAN": 2.99, "PBEsol": 3.06, "RPBE": 2.75}, "log10_of_the_hop's_rate_per_s": {"100 °C": {"r²SCAN": 3.0, "PBEsol": 5.1, "RPBE": 4.6, "spread": 2.1}, "400 °C": {"r²SCAN": 7.6, "PBEsol": 8.8, "RPBE": 8.6, "spread": 1.2}}, "in_r²SCAN": {"with_no_vacancy": {"distance_from_the_site_Å": 0.1, "neighbours": {"Ni": {"count": 3, "shortest_Å": 2.3, "mean_Å": 2.38}, "Ta": {"count": 7, "shortest_Å": 2.65, "mean_Å": 2.85}}, "charge_e": -0.43, "volume_Å³": 15.0, "moment_μB": 0.0}, "at_the_start": {"neighbours": {"Ni": {"count": 5, "shortest_Å": 2.29, "mean_Å": 2.44}, "Ta": {"count": 4, "shortest_Å": 2.82, "mean_Å": 2.85}}, "charge_e": -0.12, "volume_Å³": 15.9, "moment_μB": 0.0, "atoms_near": "Ni 1.19 1.21 1.55; Ni -0.02 -2.32 -0.49; Ni -1.51 -0.80 -1.75; Ni 0.20 0.82 -2.37; Ni 0.58 2.43 -0.55; Ta -1.86 1.81 -1.11; Ta -2.73 -0.47 0.58; Ta -1.29 1.76 1.85; Ta 1.75 -1.90 1.31; Ta 0.61 -1.51 -2.84; Ta 0.47 -0.25 3.35; Ta -0.97 -2.67 1.85"}, "at_the_top": {"neighbours": {"Ni": {"count": 5, "shortest_Å": 2.26, "mean_Å": 2.49}, "Ta": {"count": 2, "shortest_Å": 2.68, "mean_Å": 2.79}}, "charge_e": 0.12, "volume_Å³": 16.0, "moment_μB": 0.0, "atoms_near": "Ni -1.03 0.80 -1.85; Ni -0.09 1.12 2.03; Ni -0.67 2.42 0.00; Ni 1.08 -2.24 -0.71; Ta 0.43 -1.82 1.91; Ni -1.28 -2.42 0.04; Ta -0.71 -1.56 -2.34; Ni 1.82 2.18 0.90; Ni -2.72 -0.79 -1.14; Ni 1.46 -0.07 -3.05; Ta 0.78 2.48 -2.19; Ni 2.81 -1.72 1.09; Ta 2.24 0.25 2.67; Ni 2.82 1.56 -1.46; Ta -3.07 1.77 -0.55"}, "moving_most_across_the_top": "the guest", "at_the_end": {"neighbours": {"Ni": {"count": 7, "shortest_Å": 2.46, "mean_Å": 2.55}, "Ta": {"count": 6, "shortest_Å": 3.0, "mean_Å": 3.08}}, "charge_e": -0.05, "volume_Å³": 15.0, "moment_μB": 0.0}, "jump_Å": 2.51, "neighbours_left_behind": 6, "other_atoms_that_moved_over_1_Å": ["Ni 2.0"], "band": [[0.0, 0.0], [0.5, 0.29], [1.3, 0.68], [2.2, 0.22], [2.5, 0.13], [2.7, 0.01], [2.5, -0.44]], "moved_with_spin": false, "rise_in_the_cell's_pressure_from_start_to_top_GPa": -0.26, "estimated_change_at_a_relaxed_volume_eV": {"barrier": -0.02}}, "notes_on_the_results": {"doubts": ["At the end, a host atom lies over 1 Å from its place in the hop of the host's own atom."]}}], "run_times": ["r²SCAN relaxations and elastic bands in our DFT code, for a hop into a vacancy, 7 runs (99 atoms): 27 to 48 s each on one H100.", "searches for lower electronic states, and single points in r²SCAN, PBEsol and RPBE, in our DFT code, 6 runs (99 to 100 atoms): 58 to 183 s each on one H200.", "a search for paths on the learned potential PET-MAD-S 1.6, 4 runs (99 atoms): 536 to 752 s each on 4 vCPUs (AMD EPYC).", "searches for lower electronic states, and single points in r²SCAN, PBEsol and RPBE, in our DFT code, 9 runs (99 to 100 atoms): 56 to 198 s each on one H100.", "r²SCAN relaxations in our DFT code, of a guest on the host's site, 4 runs (100 atoms): 300 to 555 s each on 8 vCPUs (AMD EPYC, AMD EPYC 9755, Intel Xeon).", "r²SCAN relaxations and elastic bands in our DFT code, for a hop into a vacancy (99 atoms): 27 s on one H200.", "r²SCAN relaxation of an element's crystal in our DFT code, 3 runs (1 to 2 atoms): 6 to 11 s each on 8 vCPUs (AMD EPYC).", "PBEsol relaxation of an element's crystal in our DFT code, 3 runs (1 to 2 atoms): 5 to 8 s each on 8 vCPUs (AMD EPYC).", "RPBE relaxation of an element's crystal in our DFT code, 3 runs (1 to 2 atoms): 6 to 9 s each on 8 vCPUs (AMD EPYC)."]}